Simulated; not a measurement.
{"formula": "C2H6N6", "space_group": "P2_1/c", "property": "spin–orbit splittings at the band edges", "method": {"name": "r²SCAN with spin–orbit coupling", "program": "dft", "known_error": "In our tests on 11 semiconductors with no atom heavier than tellurium, r²SCAN's split-off energies were typically 5% under the measured ones (in Carrier and Wei, arXiv:cond-mat/0403409), while its gaps are usually too narrow, and its spin splittings have had only one test against measurement (Sakano et al., arXiv:1205.3005)."}, "notes": ["The bands, and so the gap, were made self-consistent with spin–orbit coupling, with no atom moved.", "The crystal has an inversion, which with time reversal keeps every level twofold, so no band's spins are split.", "Coordinates of k are in the reciprocal axes of the conventional cell.", "The remaining notes are on the crystal's structure and ground state.", "In a crystal of molecules, the gap in r²SCAN+rVV10 was typically 35 to 45% narrower than by G₀W₀ in our tests."], "caution": "The crystal's structure or ground state is in some doubt; see the notes after the results.", "values": {"r²SCAN_gap_without_the_coupling_eV": 4.17, "r²SCAN_gap_with_the_coupling_eV": 4.17, "valence_top_at": "near k = (0.17, 0, 0.17)", "conduction_bottom_at": "zone-boundary point k = (0.5, 0.5, 0)", "valence_spin_splitting_meV": 0, "valence_spin_splitting_coefficient_α_eV_Å": 0, "conduction_spin_splitting_meV": 0, "conduction_spin_splitting_coefficient_α_eV_Å": 0}, "structure": {"cell": {"a": 3.567, "b": 12.987, "c": 9.886, "beta": 95.29}, "sites": [["C", "4e", -0.0357, 0.0774, 0.1292], ["C", "4e", 0.3006, 0.7115, 0.238], ["H", "4e", 0.1142, 0.1356, 0.0755], ["H", "4e", 0.1725, 0.0094, 0.6361], ["H", "4e", 0.2042, 0.0614, 0.4065], ["H", "4e", 0.1476, 0.0117, 0.1528], ["H", "4e", 0.2806, 0.5519, 0.4364], ["H", "4e", 0.3735, 0.7375, 0.0232], ["N", "4e", 0.079, 0.5645, 0.1198], ["N", "4e", 0.1443, 0.6183, 0.2432], ["N", "4e", 0.385, 0.7259, 0.8442], ["N", "4e", 0.4002, 0.7411, 0.6257], ["N", "4e", 0.4544, 0.148, 0.8369], ["N", "4e", 0.4665, 0.1405, 0.708]], "relaxed_in": "r²SCAN+rVV10", "starting_structure": "a measured one from the Crystallography Open Database"}, "ground_state": {"method": "r²SCAN+rVV10", "program": "dft", "energy_above_hull_meV_per_atom": 285, "magnetic_order": "none"}, "notes_on_the_results": {"notes": ["Without the coupling, neither edge is a threefold level that lies clear of the other bands, so no split-off energy is given.", "The remaining notes are on the crystal's structure and ground state.", "Its volume ends 7% smaller and its cell's a ends 8% shorter than in the measured structure from which it began. The calculation leaves out thermal and zero-point expansion."]}, "run_times": {"this_property": ["r²SCAN single point, 2 runs (56 atoms): 4 s (20 k-points) and 7 s (84 k-points) on 16 vCPUs (AMD EPYC).", "r²SCAN single point with band energies, 3 runs (56 atoms, 20 k-points): from 7 s (bands at 50 k-points) to 28 s (bands at 69 k-points) on 16 vCPUs, summing to 45 s.", "r²SCAN+SOC single point with band energies (56 atoms, 20 k-points, with a search for the band edges over many further k-points): 23 s on 16 vCPUs (Intel Xeon).", "Together these used 21 vCPU-minutes."]}}